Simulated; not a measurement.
{"formula": "K6CdO4", "space_group": "P6_3mc", "property": "effective masses", "method": {"name": "r²SCAN without spin–orbit coupling or phonons, as the bare bands' conductivity masses, averaged over each edge's carriers at 300 K", "program": "The DFT code and BoltzTraP2 26.3.1", "known_error": "We have no test on bands as narrow as its holes', whose masses depend strongly on the functional, and whose real carriers often hop as small polarons, while in our tests the electrons' masses of 12 semiconductors were 8% off HSE06's."}, "notes": ["A carrier's mass is the harmonic mean over directions.", "The distance to the next band is the least at one k-point, among the states within 0.1 eV of the edge.", "Values are capped at 50 mₑ. A heavier mass is only rough, and the interpolation's noise can make it far too light.", "Coordinates of k are in the reciprocal axes of the conventional cell.", "The remaining notes are on the crystal's structure and ground state.", "The gap of an oxide of Zn, Cd, In or tetravalent Sn in r²SCAN is often half the real one."], "caution": "Some of these results are doubtful; see the notes after them.", "structure": {"cell": {"a": 8.659, "c": 6.617}, "sites": [["K", "6c", 0.1439, 0.8561, 0], ["K", "6c", 0.4634, 0.5366, 0.3311], ["Cd", "2b", "1/3", "2/3", 0.7214], ["O", "2b", "1/3", "2/3", 0.0544], ["O", "6c", 0.192, 0.808, 0.61]], "relaxed_in": "r²SCAN", "starting_structure": "a calculated one from the Materials Project"}, "values": {"electron_mass_mₑ": 0.45, "electron_masses_by_direction_mₑ": {"in the ab plane": 0.44, "along c": 0.47}, "electron_density_of_states_mass_mₑ": 0.44, "effective_density_of_conduction_states_at_300_K_per_cm3": 7.2e+18, "conduction_bottom_at": "Γ", "distance_to_the_next_conduction_band_eV": 2.04, "hole_mass_mₑ": 33, "hole_masses_by_direction_mₑ": {"in the ab plane": "over 50", "along c": 17}, "hole_density_of_states_mass_mₑ": 36, "effective_density_of_valence_states_at_300_K_per_cm3": 5.4e+21, "valence_top_at": "near k = (0.13, 0.07, 0)", "distance_to_the_next_valence_band_eV": 0.0}, "ground_state": {"method": "r²SCAN", "program": "dft", "energy_above_hull_meV_per_atom": 0, "magnetic_order": "none"}, "notes_on_the_results": {"notes": ["Holes, whose edge lies at a point near k = (0.13, 0.07, 0): 63 mₑ in the ab plane and 17.2 along c, with a harmonic mean of 33.3. Their density-of-states mass, with all bands and valleys, is 36.0 mₑ. At the edge's own wavevector, the next band lies 0.04 eV lower. Among the states within 0.1 eV of the edge, that vertical distance falls to zero.", "A check of the slopes at some points suggests that the interpolation makes the holes about 8% too heavy."]}, "run_times": {"this_property": ["r²SCAN single point with band energies, 5 runs (22 atoms, 36 k-points): from 10 s (bands at 20 k-points) to 65 s (bands at 320 k-points) on 16 vCPUs (AMD EPYC), summing to 2.6 min.", "r²SCAN single point with band energies (22 atoms, 36 k-points, bands at 1 k-point): 17 s on 4 vCPUs (AMD EPYC).", "BoltzTraP2, band interpolation and Boltzmann transport (22 atoms, 17 bands, 63 irreducible k-points): 7 s on 4 vCPUs (AMD EPYC).", "Together these used 44 vCPU-minutes."]}}